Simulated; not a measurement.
{"formula": "Ti3NiPt2Ga2Al", "space_group": "Amm2", "property": "relaxed structure and formation energy", "method": {"name": "r²SCAN", "program": "dft", "known_error": "On alloys and other crystals with few anions or none in our tests, it missed measured formation enthalpies by 0.05 eV per atom and volumes by 1.5% on average. Its competing phases and elements may have used any of our builds. Put on one zero, their energies agreed within 0.13 meV per atom in nine of ten, but about one magnetic run in fifty ended in another state."}, "notes": ["A learned potential took the relaxation's first steps, and DFT finished it. No distortion of lower symmetry was looked for, except any that an order of spins or orbitals brings, so the crystal may be unstable against one.", "The values with spin–orbit coupling rest on a further run, with no atom moved and the spins started along c. All the others leave it out.", "The hull is built from a list of measured and predicted phases of these elements, in the same method. Most of those were relaxed by a learned potential and then loosely by DFT, which in a few left the potential's cell as it was.", "In our tests the cohesive energies of 22 transition metals missed by 0.4 eV per atom on average, and a compound carries its elements' errors in proportion.", "The states at the Fermi level are averaged over about 0.1 eV.", "A label such as Ti1 counts that element's sites, in the structure's order.", "Our list of phases has no other structure of this formula, so none was compared.", "r²SCAN can give a metal moments that are too large, or that the real one lacks, and can choose the wrong order."], "caution": "Some of these results are doubtful; see the notes after them.", "structure": {"cell": {"a": 3.04, "b": 12.381, "c": 7.128}, "sites": [["Ti", "2a", 0, 0, 0], ["Ti", "4d", 0, 0.191, 0.4405], ["Ni", "2a", 0, 0, 0.6273], ["Pt", "4e", 0.5, 0.1641, 0.1295], ["Ga", "4e", 0.5, 0.1354, 0.7597], ["Al", "2b", 0.5, 0, 0.3604]], "relaxed_in": "r²SCAN", "before_relaxation": {"source": "a calculated one from the Open Quantum Materials Database", "space_group": "Amm2", "cell": {"a": 3.043, "b": 12.471, "c": 7.165}, "sites": [["Ti", "2a", 0, 0, 0], ["Ti", "4d", 0, 0.191, 0.4386], ["Ni", "2a", 0, 0, 0.6254], ["Pt", "4e", 0.5, 0.1637, 0.1288], ["Ga", "4e", 0.5, 0.1359, 0.7589], ["Al", "2b", 0.5, 0, 0.3584]]}}, "values": {"formation_energy_eV_per_atom": -0.828, "energy_above_hull_meV_per_atom": 0, "cohesive_energy_eV_per_atom": 5.2, "band_gap_eV": 0.0, "states_at_fermi_level_per_eV_per_atom": 0.23, "unenhanced_sommerfeld_coefficient_mJ_per_K2_per_mol_of_atoms": 0.53, "density_g_per_cm3": 9.39, "volume_Å3_per_atom": 14.91, "magnetic_order": "antiferromagnetic", "kind_of_order_is_decided_in_this_method": false, "net_moment_μB_per_formula_unit": 0.0, "formation_energy_with_spin_orbit_eV_per_atom": -0.825, "band_gap_with_spin_orbit_eV": 0.0, "states_at_fermi_level_with_spin_orbit_per_eV_per_atom": 0.24, "dimensions_of_bonding": 3, "is_polar": true, "nearest_neighbours_Å": {"Ni–Al": 2.43, "Ni–Ga": 2.45, "Pt–Al": 2.61, "Ti–Ni": 2.66, "Ti–Pt": 2.7}, "neighbours": {"Ti1": "1 Ni at 2.66 Å, 4 Pt at 2.70 Å, 4 Ga at 2.84 Å, 2 Al at 2.99 Å and 2 Ti at 3.04 Å", "Ti2": "4 Pt at 2.71 Å, 1 Ni at 2.71 Å, 4 Ga (2 at 2.82 and 2 at 2.93 Å), 2 Al at 2.87 Å and 2 Ti at 3.04 Å", "Ni": "2 Al at 2.43 Å, 4 Ga at 2.45 Å and 3 Ti (1 at 2.66 and 2 at 2.71 Å)", "Pt": "1 Al at 2.61 Å, 2 Ga at 2.65 and 2.66 Å, 6 Ti (2 at 2.70 and 4 at 2.71 Å) and 2 Pt at 3.04 Å", "Ga": "2 Ni at 2.45 Å, 2 Pt at 2.65 and 2.66 Å, 6 Ti (2 at 2.82, 2 at 2.84 and 2 at 2.93 Å) and 2 Ga at 3.04 Å", "Al": "2 Ni at 2.43 Å, 2 Pt at 2.61 Å, 6 Ti (4 at 2.87 and 2 at 2.99 Å) and 2 Al at 3.04 Å"}, "shortest_distances_of_other_pairs_Å": {"Ni–Ni": 3.04, "Ga–Al": 3.3}, "lowest_mixture_of_other_formulas": [{"formula": "TiNiGa", "space_group": "P-62m", "share_of_atoms": 0.333, "formation_energy_eV_per_atom": -0.58, "structure_is_from": "the Materials Project"}, {"formula": "TiPtGa", "space_group": "P-62c", "share_of_atoms": 0.333, "formation_energy_eV_per_atom": -0.909, "structure_is_by_analogy": true}, {"formula": "TiPtAl", "space_group": "P-62c", "share_of_atoms": 0.333, "formation_energy_eV_per_atom": -0.994, "structure_is_by_analogy": true}], "energy_above_that_mixture_meV_per_atom": -1}, "notes_on_the_results": {"notes": ["The formation energy is relative to ω-Ti (lower in r²SCAN than its usual form), ferromagnetic fcc Ni, fcc Pt, α-Ga and fcc Al.", "The magnetic order is undecided, since the lowest states are too close to rank with confidence.", "Its electrons could fill whole bands, but these overlap the next by at least 0.80 eV."]}, "run_times": {"relaxation_and_ground_state": ["The learned potential PET-OMat, first guess at the structure, which DFT may not use (9 atoms): 15 s on 4 vCPUs (AMD EPYC).", "r²SCAN single point (9 atoms, 64 k-points, spin-polarised): 16 s on 4 vCPUs (AMD EPYC).", "r²SCAN relaxation, with its SCF unconverged (9 atoms, 288 k-points, spin-polarised): 1.8 min on 16 vCPUs (AMD EPYC).", "r²SCAN relaxation (9 atoms, 288 k-points, spin-polarised, 7 steps): 6.1 min on 16 vCPUs (AMD EPYC).", "r²SCAN single point, 6 runs (9 atoms, light settings): from 11 s (240 k-points) to 28 s (384 k-points, spin-polarised) on 4 vCPUs (AMD EPYC), summing to 2.1 min.", "r²SCAN single point, 5 runs (spin-polarised): from 16 s (18 atoms, 128 k-points, light settings) to 35 s (18 atoms, 330 k-points) on 16 vCPUs (AMD EPYC), summing to 2.1 min.", "r²SCAN single point, 4 runs (18 atoms, spin-polarised, light settings): from 85 s (128 k-points) to 2.0 min (120 k-points) on 16 vCPUs (AMD EPYC), summing to 7.2 min.", "r²SCAN relaxation (18 atoms, 330 k-points, spin-polarised, 4 steps): 53 s on 16 vCPUs (AMD EPYC).", "r²SCAN single point with band energies (18 atoms, 330 k-points, bands at 170 k-points, spin-polarised): 68 s on 16 vCPUs (AMD EPYC).", "r²SCAN single point with density of states (18 atoms, 72 k-points, 576-point k-mesh for the density of states, spin-polarised): 33 s on 16 vCPUs (AMD EPYC).", "r²SCAN+SOC single point with density of states (18 atoms, 72 k-points, 576-point k-mesh for the density of states): 1.8 min on 16 vCPUs (AMD EPYC).", "Together these used 5.9 vCPU-hours."]}}